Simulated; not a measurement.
{"step": "Rh(C2H4)2(Cp)* → Rh(cyclo[CCHCHCHCH])(C2H4)2* + H*", "covered_by": "NH*, 6 in the cell, or 3.8 a nm²", "abbreviations": {"Cp": "cyclopentadienyl, C5H5"}, "face": "Rh(111)", "about": "Part of a network of reactions for the thermal atomic layer deposition of Rh on itself. The slab was cut from the crystal at rev-vdW-DF2's lattice (a = 3.811 Å), and is 6.6 Å thick, with its lowest 50% of atoms held. In rev-vdW-DF2's tests of this slab with Cl, CO and an adatom, a finer k-mesh than the energies' moved an energy of adsorption by up to 0.01 eV (0.6%), a wider cell (where the site was the same) by 0.04 eV (2.1%), and more held layers by 0.06 eV (3.0%), where the percentages are of those energies' mean size. The clean slab has no moment in rev-vdW-DF2, but r²SCAN+rVV10 has a magnetic state that is 3 meV an atom lower, which isn't used.", "method": "Plane-wave PAW DFT in our DFT code. rev-vdW-DF2 made the structures and vibrations, from starts that learned potentials proposed, and r²SCAN+rVV10, optB88-vdW and RPBE are single points on those structures. optB88-vdW is close kin to rev-vdW-DF2, so their agreement shows little. RPBE has no dispersion, so it binds large fragments too weakly, to the slab and to each other. A star marks what is adsorbed. Energies are electronic, with no zero-point energy unless they say so. PET-MAD ran with D3 dispersion. The slab is Rh100, with its lowest 50 atoms held, in a cell of 1.57 nm² by 27.5 Å, with a dipole correction. Its k-mesh is 2×2 shifted for structures and 3×3 for energies, which are extrapolated from a Gaussian smearing of 0.2 eV. Each energy had a search for lower electronic states. rev-vdW-DF2's also tested for a magnet, and the other methods have spin only where it found one. In a bond or a structure the slab's atoms are marked (s) and the layer's (l), and z is from the slab's highest atom under the layer alone. Atoms count as bonded within 1.22 times the sum of their covalent radii plus 0.1 Å, and hollows of different stacking aren't told apart. Wavenumbers are with the slab held still, so by the reduced mass the stretch of a bond to one of its atoms is too low, by up to about half where that atom is much the lighter. The layer is held still too, so the stretch of a heavy atom's bond to one of its light atoms can be several times too low. The layer's copies are spectators, and whatever the equation names is added to them. Every structure has that same count, which stay whole on the slab but are arranged anew, and its energy is taken against the layer alone, as its own search arranged it, which needn't be the lowest way. What is added can squeeze the spectators into the rest of a small cell, which can cost more than on a wide face at this coverage. Only a metal atom that is added, bare or in a complex, may bond to spectators, and not if one of its ligands is their like. Any other bond to one counts as another species, and so as another step. Whether such a layer would form, or last at a process's temperature, isn't tested here. Each reactant and product is at its lowest found, in a cell of its own with the whole layer. But Rh(C2H4)2(Cp)* was sought by landing the free molecule, so a lower form may lie behind a barrier. A path may pass through such a form, and the values still count from the given one.", "the_layer_alone_in_rev-vdW-DF2": {"copies_by_their_bonds": {"N to 3 Rh": 6}}, "search": "The learned potential PET-MAD began 18 scans and 40 guesses with the bonds half made, tried tops in 64 further arrangements of the spectators, and refined the lowest. DFT tried 3 of its lowest paths, and a lower one may exist. Moves between sites, of the spectators too, are taken to be faster than the step.", "known_errors": ["Against 15 barriers of small molecules on Ru, Rh, Ir and NiAl, derived from measurements (three are those of functionals that match molecular beams, one of them RPBE), the mean absolute error was 0.41 eV (46% of the mean size) in rev-vdW-DF2, 0.50 (55%) in r²SCAN+rVV10, 0.35 (39%) in optB88-vdW and 0.16 (18%) in RPBE. On average rev-vdW-DF2 put the 7 from the gas 0.56 eV (77%) too low, the 5 splittings on the surface 0.29 eV (31%) too low and the 3 recombinations 0.28 eV (22%) too high. In rev-vdW-DF2, 29 differences between them of over 0.2 eV (0.87 on average) were 58% off, and 86% had the right sign. So rev-vdW-DF2 missed our pass mark (0.2 eV and 25%, with differences under 50% off and 85% right in sign). RPBE met it. Trends between faces are barely tested. No measured case had a halogen, a precursor or a large ligand, or was on Mo or a silicide.", "In all 26 whole reactions that were checked against tabulated enthalpies (of metal halides, carbonyls and RuO₄), all four methods put the way from the gaseous precursor to the film too far uphill, by a mean 1.6 to 1.9 eV a molecule (47% to 57% of the mean size). Their spread doesn't show this error, and how it's shared among the steps is unknown.", "That check is of clean faces. Among spectators only two values were checked, water's binding among O on Ru and CO's barrier to burning among O on Rh (with 0.44 of a layer, against the measured 0.5), and the mean absolute error was 0.18 eV (20% of the mean size) in rev-vdW-DF2, 0.33 (37%) in r²SCAN+rVV10, 0.18 (21%) in optB88-vdW and 0.27 (30%) in RPBE. These are too few for a pass.", "A lower arrangement may exist. A fragment that is no step's reactant has seldom had such a start.", "Of 161 random states and tops on covered faces, a search twice as long from another seed found one lower by over 0.1 eV for 29 (18%), by 1.12 eV at most, and only a higher one for 25. It found one for 1 of the 2 that had none.", "In 14 random cases with no spin in the narrower cells, VASP's r²SCAN+rVV10 gave the saddles' heights over their two ends within 0.008 eV of this program's on average (1.0% of their mean size), and 0.04 eV at worst."], "outcome": "The top is a saddle that was converged on DFT's forces, with a negative curvature along its mode. DFT relaxations from its two sides gave the structures before and after it. Those could stop at 0.05 eV/Å, so either may be a shelf and no true minimum.", "top_above_the_reactants_eV": {"covered": {"rev-vdW-DF2": 0.58, "r²SCAN+rVV10": 0.58, "optB88-vdW": 0.61, "RPBE": 0.53, "range": "0.08 eV, 14% of their mean size (0.03 eV without RPBE)"}, "clean": {"rev-vdW-DF2": 0.59, "r²SCAN+rVV10": 0.61, "optB88-vdW": 0.6, "RPBE": 0.58}}, "top_above_the_free_molecule_eV": {"covered": {"rev-vdW-DF2": -0.32, "r²SCAN+rVV10": -0.63, "optB88-vdW": -0.32, "RPBE": 1.31, "range": "1.94 eV, 301% of their mean size (0.31 eV without RPBE)", "signs": "differ, but only by RPBE's"}, "clean": {"rev-vdW-DF2": -0.82, "r²SCAN+rVV10": -1.17, "optB88-vdW": -0.78, "RPBE": 0.84}}, "rise_of_the_top_from_the_clean_face_eV": {"rev-vdW-DF2": 0.5, "r²SCAN+rVV10": 0.54, "optB88-vdW": 0.45, "RPBE": 0.47, "range": "0.09 eV, 18% of their mean size (0.09 eV without RPBE)", "signs": "agree"}, "rates": {"about": "By transition-state theory, at kT/h over the highest in free energy of the top and the two sides, with no tunnelling, diffusion or count of equivalent paths. Where two fragments meet, a constant is per site, and is to be multiplied by both coverages. The adsorbate's atoms vibrate harmonically on a rigid slab, with imaginary modes and those under 50 cm⁻¹ raised to that, which understates the entropy of what is loosely bound. They leave out the layer's own vibrations and the entropy of its arrangements. The products apart have no energy here, so no rise to them is counted.", "°C": [200, 300, 400], "forward": {"rev-vdW-DF2_zero_point_change_to_the_top_eV": -0.1, "rev-vdW-DF2_prefactor_over_the_top_at_300_°C_per_s": "5.8e+12", "log10_rate_constant_per_s": {"rev-vdW-DF2": [7.6, 8.5, 9.2], "r²SCAN+rVV10": [7.6, 8.5, 9.2], "optB88-vdW": [7.3, 8.3, 9.0], "RPBE": [8.2, 9.0, 9.6], "range": [0.9, 0.7, 0.6], "range_without_RPBE": [0.3, 0.2, 0.2]}}, "from_the_gas": {"about": "Of an ideal gas that is trapped at every collision, and then either leaves or takes this step, on 15 sites a nm². It assumes a free way to where the path begins, which may be a ready hole in the layer, so the real chance may be orders of magnitude lower.", "collisions_per_site_and_s_at_10_Pa": [5400.0, 4900.0, 4500.0], "log10_chance_per_collision_if_the_way_in_is_free": {"rev-vdW-DF2": [-0.4, -1.0, -1.4], "r²SCAN+rVV10": [0.0, 0.0, 0.0], "optB88-vdW": [-0.4, -0.9, -1.3], "RPBE": [-17.7, -15.3, -13.6], "range": [17.7, 15.3, 13.6], "range_without_RPBE": [0.4, 1.0, 1.4]}}}, "in_rev-vdW-DF2": {"apart": {"Rh(C2H4)2(Cp)*": "C to 1 Rh (×3)"}, "along_the_path": {"before": {"eV_against_the_top_on_the_structures_mesh": -0.57, "parting_C22–H23_Å": 1.09, "bonded": "C to 1 Rh (×3)"}, "top": {"eV_against_the_top_on_the_structures_mesh": 0.0, "parting_C22–H23_Å": 1.52, "bonded": "C to 1 Rh; H to 1 Rh"}, "after": {"eV_against_the_top_on_the_structures_mesh": -0.57, "parting_C22–H23_Å": 2.88, "bonded": "C to 1 Rh (×2); C to 3 Rh; H to 3 Rh"}}, "at_the_top": {"bonds_to_the_slab_Å": {"C22–Rh(s)": [2.05], "H23–Rh(s)": [1.63]}, "own_bonds_Å": {"Rh1–C2": 2.14, "Rh1–C5": 2.13, "C2–C5": 1.42, "Rh1–C8": 2.13, "Rh1–C11": 2.14, "C8–C11": 1.41, "Rh1–C14": 2.2, "Rh1–C16": 2.27, "C14–C16": 1.44, "Rh1–C18": 2.29, "C16–C18": 1.41, "Rh1–C20": 2.28, "C18–C20": 1.44, "Rh1–C22": 2.34, "C14–C22": 1.47, "C20–C22": 1.46}, "bader_charge_e": -0.05, "bader_charges_e": {"Rh1": 0.51, "C2": -0.09, "C5": -0.1, "C8": -0.09, "C11": -0.1, "C14": -0.15, "C16": -0.07, "C18": -0.08, "C20": -0.13, "C22": -0.2}, "work_function_eV": {"the_layer_alone": 4.21, "with_it": 3.77}, "wavenumbers_cm-1": "671i 31 32 49 50 66 101 143 151 189 191 210 231 295 323 360 400 413 466 494 501 538 560 695 712 764 780 797 805 806 813 821 859 882 897 914 933 950 954 974 1000 1038 1073 1116 1183 1186 1195 1199 1243 1299 1351 1394 1421 1428 1480 1489 1754 2983 3010 3023 3024 3064 3071 3081 3082 3103 3106 3121 3143", "to_the_nearest_spectators_Å": ["H13–H(l) 2.43", "H6–H(l) 2.68", "C18–H(l) 3.15"], "structure_Å": "Rh1 0.00 0.00 3.98; C2 -1.78 -0.72 4.92; H3 -1.70 -0.78 6.00; H4 -2.63 -0.12 4.56; C5 -1.23 -1.73 4.09; H6 -1.66 -1.93 3.10; H7 -0.72 -2.58 4.55; C8 1.06 -0.47 5.77; H9 1.56 0.42 6.17; H10 0.43 -0.99 6.50; C11 1.63 -1.19 4.69; H12 1.45 -2.26 4.59; H13 2.56 -0.83 4.24; C14 -1.07 1.18 2.47; H15 -2.11 0.93 2.27; C16 -0.61 2.12 3.46; H17 -1.25 2.74 4.08; C18 0.80 2.08 3.47; H19 1.46 2.66 4.12; C20 1.24 1.16 2.46; H21 2.27 0.84 2.30; C22 0.09 0.64 1.74; H23 0.06 -0.88 1.64; Rh(s) 0.10 -0.53 0.05; H(l) 2.85 -2.10 2.19; H(l) -1.21 -4.42 2.21; H(l) 1.45 4.89 2.20"}}, "notes": ["In RPBE the reactant lies above the free molecule at this structure, so barriers and rates from that state mean little there."], "doubts": ["The barrier to getting through the layer from the gas has no estimate here, and may be what limits this step."], "run_times": ["a search for a fragment's layers with the learned potential PET-MAD (162 atoms): 2,649 s on 16 vCPUs (AMD EPYC).", "anneals by molecular dynamics, and relaxations with a learned potential, and not DFT (112 atoms): 134 s on one shared H100.", "relaxations with a learned potential, and not DFT (112 atoms): 1 s on one shared H100.", "rev-vdW-DF2 relaxation of a slab in our DFT code, 4 runs (112 atoms): 78 to 91 s each on 16 vCPUs (AMD EPYC).", "rev-vdW-DF2 single point on a slab in our DFT code, with a search for lower electronic states, 4 runs (112 to 135 atoms): 47 to 1,226 s each on 16 vCPUs (AMD EPYC).", "a search for a fragment's poses with the learned potential PET-MAD (123 atoms): 1,338 s on 16 vCPUs (AMD EPYC).", "a search for a step's saddles with the learned potential PET-MAD, 2 runs (123 to 135 atoms): 2,639 to 2,747 s each on 16 vCPUs (AMD EPYC).", "a search for a fragment's poses among spectators with the learned potential PET-MAD (135 atoms): 405 s on 16 vCPUs (AMD EPYC).", "rev-vdW-DF2 search for a saddle and its ends in our DFT code, with the learned potential PET-MAD choosing the steps (135 atoms): 3,161 s on 16 vCPUs (AMD EPYC).", "r²SCAN+rVV10 single point on a slab in our DFT code, with a search for lower electronic states, 2 runs (112 to 135 atoms): 288 to 647 s each on 16 vCPUs (AMD EPYC).", "optB88-vdW single point on a slab in our DFT code, with a search for lower electronic states, 2 runs (112 to 135 atoms): 104 to 286 s each on 16 vCPUs (AMD EPYC, Intel Xeon).", "RPBE single point on a slab in our DFT code, with a search for lower electronic states, 2 runs (112 to 135 atoms): 91 to 119 s each on 16 vCPUs (AMD EPYC).", "rev-vdW-DF2 force constants of an adsorbate by finite differences in our DFT code, 4 runs (135 atoms): 1,328 to 3,350 s each on 16 vCPUs (AMD EPYC, Intel Xeon)."]}